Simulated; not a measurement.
{"formula": "Rb3Cu2VCl9", "space_group": "P-3m1", "property": "Bader charges", "method": {"name": "r²SCAN+U+rVV10 (U = 1 eV on V), with Bader's analysis of the density", "program": "our DFT code", "known_error": "In our tests on over 100 crystals, our DFT code's and VASP's mean charges of an element differed by 0.01 e in the median, and by about 0.3 e at most, in perchlorates, where our DFT code's match a calculation with all the electrons."}, "notes": ["A Bader charge is not an oxidation state: in a salt it's usually smaller, and in an alloy it also counts how the atoms share the space.", "Our own script averages the atoms' charges, and gives any maximum of the density on a bond between two like atoms of a non-metal or metalloid to those atoms.", "Electrons between the atoms, as in an electride, count as an atom's unless the density has a maximum there.", "The remaining notes are on the crystal's structure and ground state.", "r²SCAN binds monovalent Cu in halides too weakly against divalent Cu and the metal, by 0.3 to 0.5 eV for each Cu atom in our tests against measurement. So it makes the real CuCl, CuBr and CuI unstable, and halides with less Cu too stable.", "r²SCAN+U+rVV10 can choose the wrong magnetic order, or give one to a crystal that really has none."], "caution": "The crystal's structure or ground state is in some doubt; see the notes after the results.", "values": {"mean_charges_e": {"Rb": 0.87, "Cu": 0.9, "V": 1.76, "Cl": -0.69}, "mean_basin_volumes_Å3": {"Rb": 25.6, "Cu": 11.1, "V": 9.4, "Cl": 26.9}}, "structure": {"cell": {"a": 6.905, "c": 8.481}, "sites": [["Rb", "1a", 0, 0, 0], ["Rb", "2d", "1/3", "2/3", 0.3285], ["Cu", "2d", "1/3", "2/3", 0.8517], ["V", "1b", 0, 0, 0.5], ["Cl", "3e", 0.5, 0, 0], ["Cl", "6i", 0.1645, 0.8355, 0.662]], "relaxed_in": "r²SCAN+U+rVV10 (U = 1 eV on V)", "starting_structure": "a calculated one from the Alexandria database"}, "ground_state": {"method": "r²SCAN+U+rVV10", "program": "our DFT code", "energy_above_hull_meV_per_atom": 6, "magnetic_order": "ferromagnetic"}, "notes_on_the_results": {"notes": ["The remaining notes are on the crystal's structure and ground state.", "The crystal comes out as a metal with its U, which suits insulators: a U favours moments, and an order of charges or orbitals that would open a gap can be missed."]}, "run_times": {"this_property": ["Our DFT code, r²SCAN+U+rVV10 single point with Bader charges (15 atoms, 288 k-points, spin-polarised): 63 s on 16 vCPUs (Intel Xeon)."]}}